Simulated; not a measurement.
{"formula": "Zr10Al3Sb3", "space_group": "P-62m", "property": "optical response and colour of a metal", "method": {"name": "r²SCAN", "program": "dft", "known_error": "In our tests on 21 metals, its reflectance near 633 nm missed the measured one by 4 percentage points in the median, but by 19 to 28 in copper, TiN and AuAl₂, and in an earlier test by 38 in VN."}, "notes": ["The spectrum is that of independent particles, without local fields or spin–orbit coupling. The free electrons' damping isn't calculated, but taken as 0.1 eV. The transitions between bands are smeared by 0.1 eV, and their lifetimes, which would smooth peaks and dips, are left out.", "A reflectance is a flat surface's at normal incidence, and the colour is that of its mirror reflection in daylight. They and ε are means over polarisations. The film is free-standing and has that mean ε, and the sunlight is AM1.5G. The sphere is far smaller than the wavelength, and a value for a range is a mean over photon energy.", "The lowest plasmon is taken as the first energy at which ε₁ rises through zero with an ε₂ under 2, or under 5 if that zero is sharp. The strongest peak of energy loss can lie far higher. Over 8 eV ε₁ often grazes zero, so the plasmon can be many eV wide, and another zero could have counted. Its energy hasn't been tested against measurement."], "values": {"unscreened_plasma_energy_of_free_electrons_eV": 2.46, "least_unscreened_plasma_energy_over_polarisations_eV": 2.15, "polarisation_of_plasmon_and_onset": "along c", "lowest_plasmon_eV": 16.68, "interband_onset_eV": null, "reflectance_percent": {"450 nm": 47, "550 nm": 55, "633 nm": 53, "650 nm": 53}, "permittivity_at_633_nm": {"ε1": 3.1, "ε2": 22}, "interband_ε2": {"0.5 eV": 36, "0.75 eV": 37, "1 eV": 30, "1.25 eV": 29, "1.5 eV": 25, "2 eV": 22, "3 eV": 11, "5 eV": 10}, "colour_CIELAB": {"L*": 79, "a*": -4, "b*": 7, "C*": 8}, "sunlight_absorbed_by_an_opaque_piece_percent": 46, "daylight_through_a_10_nm_film_percent": 22, "width_of_hyperbolic_range_eV": 0.0, "absorption_of_a_small_sphere_in_water_um2_per_um3": {"400 to 700 nm": 17, "700 to 1350 nm": 4.7}, "mean_interband_ε2_from_800_to_2500_nm": 32}, "structure": {"cell": {"a": 8.374, "c": 5.714}, "sites": [["Zr", "3f", 0.2498, 0, 0], ["Zr", "3g", 0.7547, 0, 0.5], ["Zr", "4h", "1/3", "2/3", 0.2432], ["Al", "3f", 0.611, 0, 0], ["Sb", "3g", 0.3961, 0, 0.5]], "relaxed_in": "r²SCAN", "starting_structure": "a calculated one from the Materials Project"}, "ground_state": {"method": "r²SCAN", "program": "dft", "energy_above_hull_meV_per_atom": 29, "magnetic_order": "none"}, "notes_on_the_results": {"notes": ["The free electrons' plasma energy is 2.46 eV (2.1 across c and 3.0 along c). The plasmon is given for light polarised along c, where the crystal conducts best. That polarisation's ε₁ first rises through zero at 0.53 eV, but with an ε₂ of 60 that is too damped to count as a plasmon. The lowest zero that is sharp, or has little loss, is the plasmon at 16.68 eV.", "Up to 8 eV, the mean ε₂ of the transitions between bands has a local peak of 11 at 4.8 eV. For light polarised along c, the ε₂ of the transitions between bands is already over 1 at 0.3 eV, the lowest energy that is looked at, so no onset is given. A clear window, in which it stays under 1 just above the plasmon, is looked for only where the plasmon lies under 5 eV.", "At 633 nm, depending on the polarisation, it reflects 52% across c and 55% along c, a contrast of 3 points.", "The absorption of a small sphere of it in water has no strong, clear peak between 0.5 and 5 eV, but rises to 44 μm² per μm³ by 5 eV. The sphere's plasmon needs ε₁ near −3.5 and a small ε₂.", "From 2.76 eV to 3.19 eV, ε₁ is negative for one polarisation and positive for another, and that is the widest of several such stretches. But to count as hyperbolic it has to be larger in size than ε₂ in both, and no such range is 0.05 eV wide. Within that stretch it comes nearest at 2.95 eV, where ε is 1.8 + 11i across c and −1.9 + 11i along c.", "The remaining notes are on the crystal's structure and ground state.", "An estimate puts this formula's other structure higher. It rests on a stored DFT result in the DFT code's r²SCAN+rVV10, shifted by a fit to the scale of the DFT code's r²SCAN. Only the shift depends on a structure that a learned potential relaxed."]}, "run_times": {"this_property": ["r²SCAN single point with independent-particle optics (16 atoms, 216 k-points, 237 bands, k·p interpolation between the k-points): 1.9 min on 4 vCPUs (AMD EPYC)."]}}